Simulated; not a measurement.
{"formula": "K3Cr2HfSe6", "space_group": "C2/m", "property": "electric field gradients and quadrupole couplings", "method": {"name": "r²SCAN+rVV10", "program": "dft", "known_error": "In our tests on 74 crystals, none a known magnet or with a U, 83 quadrupole couplings lay typically 10% from the measured ones, but small ones can be far off, and in four salts with nearly degenerate d orbitals Fe's Mössbauer splittings were mostly 1.6 to 3 times too large."}, "notes": ["The gradients are for atoms at rest. Vzz is the tensor's principal value of largest size. A coupling is the size of eQVzz/h, for the isotope's tabulated quadrupole moment Q (Stone, IAEA, INDC(NDS)-0833, 2021). A site's number counts its element's sites in the structure's order.", "Spin–orbit coupling is left out, which can move the gradients at and beside Hf. In our tests it moved some heavy elements' by next to nothing, and Bi's in Bi₂Se₃ by over half.", "The gradients are those of the magnetic state, whose order, uneven filling of the orbitals or slight distortion can give a site a gradient or an asymmetry that the structure's symmetry forbids. Where it makes a site's atoms differ, the largest is given. An NQR line leaves out the hyperfine field of that order, which would split it.", "The remaining notes are on the crystal's structure and ground state.", "Without a U, r²SCAN+rVV10 can turn an insulating sulfide or selenide with moments into a metal, as r²SCAN did GaV₄S₈ in our tests, though most such metals had no gap in HSE06 either.", "r²SCAN+rVV10 can give a metal moments that are too large, or that the real one lacks, and can choose the wrong order.", "r²SCAN puts the magnetic metals Cr, Fe and Co too low in energy beside many of their compounds, so this crystal's energy above the hull may be too high."], "caution": "Some of these results are doubtful; see the notes after them.", "values": {"sites": {"K1": {"Vzz_1e21_V_per_m2": -2.2, "asymmetry": 0.04, "Vzz_axis": "at 43° to its shortest bond (to Se)", "isotope": "39K", "quadrupole_coupling_size_MHz": 3.21, "highest_NQR_line_MHz": 1.6}, "K2": {"Vzz_1e21_V_per_m2": -2.42, "asymmetry": 0.12, "Vzz_axis": "at 44° to its shortest bond (to Se)", "isotope": "39K", "quadrupole_coupling_size_MHz": 3.53, "highest_NQR_line_MHz": 1.77}, "Cr": {"Vzz_1e21_V_per_m2": -2.49, "asymmetry": 0.35, "isotope": "53Cr", "quadrupole_coupling_size_MHz": 9.02, "highest_NQR_line_MHz": 4.6}, "Hf": {"Vzz_1e21_V_per_m2": 6.18, "asymmetry": 0.66, "isotope": "177Hf", "quadrupole_coupling_size_MHz": 504, "highest_NQR_line_MHz": 103}, "Se1": {"Vzz_1e21_V_per_m2": -5.7, "asymmetry": 0.34}, "Se2": {"Vzz_1e21_V_per_m2": -6.6, "asymmetry": 0.6}}}, "structure": {"cell": {"a": 6.792, "b": 11.584, "c": 7.812, "beta": 107.26}, "sites": [["K", "2a", 0, 0, 0], ["K", "4g", 0, 0.3345, 0], ["Cr", "4h", 0, 0.1663, 0.5], ["Hf", "2d", 0, 0.5, 0.5], ["Se", "4i", 0.2239, 0, 0.6883], ["Se", "8j", 0.2277, 0.3301, 0.6917]], "relaxed_in": "r²SCAN+rVV10", "starting_structure": "a calculated one from the Alexandria database"}, "ground_state": {"method": "r²SCAN+rVV10", "program": "dft", "energy_above_hull_meV_per_atom": 28, "magnetic_order": "ferromagnetic", "kind_of_order_is_decided_in_this_method": false}, "notes_on_the_results": {"notes": ["At Cr, Hf, Se1 and Se2, a coarser mesh of k-points may change the gradient by up to a quarter, or by 0.04 × 10²¹ V/m² where it is small.", "The remaining notes are on the crystal's structure and ground state.", "The magnetic order is undecided, since the lowest states are too close to rank with confidence.", "The ground state's Fermi level lies about 0.3 eV above a gap of about 1.2 eV, with 1 electron between them for every 12 atoms."]}, "run_times": {"this_property": ["r²SCAN+rVV10 single point with electric field gradients, 2 runs (12 atoms, spin-polarised): 97 s (360 k-points) and 3.5 min (648 k-points) on 16 vCPUs (Intel Xeon)."]}}